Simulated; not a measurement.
{"formula": "La3Ni7Pd2", "space_group": "R-3m", "property": "Bader charges", "method": {"name": "r²SCAN, with Bader's analysis of the density", "program": "our DFT code", "known_error": "In our tests on over 100 crystals, our DFT code's and VASP's mean charges of an element differed by 0.01 e in the median, and by about 0.3 e at most, in perchlorates, where our DFT code's match a calculation with all the electrons."}, "notes": ["Sites are numbered by element in the order of the structure's list, and are given only where an element's atoms differ by 0.05 e or more.", "A Bader charge is not an oxidation state: in a salt it's usually smaller, and in an alloy it also counts how the atoms share the space.", "Our own script averages the atoms' charges, and gives any maximum of the density on a bond between two like atoms of a non-metal or metalloid to those atoms.", "Electrons between the atoms, as in an electride, count as an atom's unless the density has a maximum there."], "structure": {"cell": {"a": 5.096, "c": 25.5}, "sites": [["La", "3a", 0, 0, 0], ["La", "6c", 0, 0, 0.1378], ["Ni", "3b", 0, 0, 0.5], ["Ni", "18h", 0.1656, 0.8344, 0.4188], ["Pd", "6c", 0, 0, 0.3322]], "relaxed_in": "r²SCAN", "starting_structure": "a calculated one from the Alexandria database"}, "values": {"mean_charges_e": {"La": 1.29, "Ni": -0.4, "Pd": -0.55}, "charges_of_unlike_sites_e": {"La1": 1.5, "La2": 1.19, "Ni1": -0.48, "Ni2": -0.38}, "mean_basin_volumes_Å3": {"La": 19.6, "Ni": 14.0, "Pd": 17.1}}, "ground_state": {"method": "r²SCAN", "program": "our DFT code", "energy_above_hull_meV_per_atom": 70, "magnetic_order": "none"}, "run_times": {"this_property": ["Our DFT code, r²SCAN single point with Bader charges (12 atoms, 500 k-points): 78 s on 4 vCPUs (Intel Xeon)."]}}